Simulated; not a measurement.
{"series": "Gases splitting across Si–O in amorphous silicon oxycarbide with 9% C and no H", "what_changes": "the gas", "about": "These values are gathered from the members' own records, and the series may have further members that aren't given here. A pair of members is compared in the methods that have both. The methods disagree on it if two put it in opposite orders, each by more than any stated margin, and it's otherwise too close to tell if one is within that margin. Signs are counted likewise. A percentage is null where the mean size is within the margin. Agreement between methods doesn't show that they're right.", "quantities": [{"quantity": "the lowest top over the free gas, in eV", "methods_and_checks": ["Plane-wave PAW DFT in VASP 6.6.1, at Γ, in periodic amorphous cells with no surface, which a learned potential quenched or annealed and DFT relaxed. The learned potential PET-MAD searched the bonds, and r²SCAN+rVV10 repeated a few. The other methods are single points at its structures. A molecule H–Y splits across a bond M–X, to give M–Y and X–H. It reacts, with no second one to help it, and energies have no zero-point term. A top is a path's highest saddle, and its barrier counts from the lowest minimum found before it, inside the film. A lowest value is among the few bonds that DFT repeated, and a typical one is a mean over about three near the potential's median. Energies over the free gas include the strain of making room in a cell of fixed volume, which a surface would spare, and which can outweigh the bonds' own energies in a dense film or for a large molecule. At a metal, Y usually ends among several cations, of which M is only one and needn't be the nearest, so a film's different bonds can give much the same products. In a silicate X may have no second Si, so that the reaction there cuts no bridge between two Si. These reactions missed our thin check against measurements: the lowest energies of reaction were about 1.1 eV (530%) too low, the measured ones lay between our lowest and typical ones, and one of three orders was wrong. In small molecules all four functionals put such tops about 0.2 eV (15%) under CCSD(T)'s, so their agreement doesn't bound the error. A typical value is also unsure by about 0.2 eV (11 to 27%), from the choice of bonds. In films with a metal, a harder search moved values by up to 0.4 eV (about half their size), and a large molecule's typical ones by far more."], "members": [{"member": "H₂", "r²SCAN+rVV10": 1.45, "r²SCAN": 1.54, "rev-vdW-DF2": 1.49, "PBE0-D3(BJ)": 1.38}, {"member": "NH₃", "r²SCAN+rVV10": -0.41, "r²SCAN": -0.21, "rev-vdW-DF2": -0.25, "PBE0-D3(BJ)": -0.47}, {"member": "H₂O", "r²SCAN+rVV10": -0.21, "r²SCAN": -0.01, "rev-vdW-DF2": -0.04, "PBE0-D3(BJ)": -0.15}, {"member": "CH₃OH", "r²SCAN+rVV10": -0.49, "r²SCAN": -0.19, "rev-vdW-DF2": -0.35, "PBE0-D3(BJ)": -0.47}, {"member": "HF", "r²SCAN+rVV10": -0.04, "r²SCAN": 0.1, "rev-vdW-DF2": 0.07, "PBE0-D3(BJ)": 0.09}, {"member": "H₂S", "r²SCAN+rVV10": 0.45, "r²SCAN": 0.78, "rev-vdW-DF2": 0.44, "PBE0-D3(BJ)": 0.42}, {"member": "HCl", "r²SCAN+rVV10": 0.11, "r²SCAN": 0.35, "rev-vdW-DF2": 0.11, "PBE0-D3(BJ)": 0.13}, {"member": "HBr", "r²SCAN+rVV10": -0.02, "r²SCAN": 0.26, "rev-vdW-DF2": -0.01, "PBE0-D3(BJ)": -0.04}], "agreement": {"margin": 0.1, "all methods": {"on_each_member's_sign": {"agree": 5, "disagree": 0, "too_close_to_tell": 3}, "on_each_pair's_order": {"agree": 23, "disagree": 1, "too_close_to_tell": 4}}, "r²SCAN against r²SCAN+rVV10": {"on_each_member's_sign": {"agree": 5, "disagree": 0, "too_close_to_tell": 3}, "on_each_pair's_order": {"agree": 25, "disagree": 0, "too_close_to_tell": 3}, "mean_difference": 0.223, "mean_absolute_difference_as_percent_of_the_mean_size": 56.0, "mean_absolute_difference_in_changes_between_members_as_percent_of_their_mean_size": 14.6}, "rev-vdW-DF2 against r²SCAN+rVV10": {"on_each_member's_sign": {"agree": 5, "disagree": 0, "too_close_to_tell": 3}, "on_each_pair's_order": {"agree": 24, "disagree": 0, "too_close_to_tell": 4}, "mean_difference": 0.0775, "mean_absolute_difference_as_percent_of_the_mean_size": 20.1, "mean_absolute_difference_in_changes_between_members_as_percent_of_their_mean_size": 13.4}, "PBE0-D3(BJ) against r²SCAN+rVV10": {"on_each_member's_sign": {"agree": 6, "disagree": 0, "too_close_to_tell": 2}, "on_each_pair's_order": {"agree": 25, "disagree": 0, "too_close_to_tell": 3}, "mean_difference": 0.00625, "mean_absolute_difference_as_percent_of_the_mean_size": 12.9, "mean_absolute_difference_in_changes_between_members_as_percent_of_their_mean_size": 11.6}}}, {"quantity": "the barrier at the bond with the lowest top, in eV"}, {"quantity": "the lowest energy of reaction, in eV", "methods_and_checks": ["Plane-wave PAW DFT in VASP 6.6.1, at Γ, in periodic amorphous cells with no surface, which a learned potential quenched or annealed and DFT relaxed. The learned potential PET-MAD searched the bonds, and r²SCAN+rVV10 repeated a few. The other methods are single points at its structures. A molecule H–Y splits across a bond M–X, to give M–Y and X–H. It reacts, with no second one to help it, and energies have no zero-point term. A top is a path's highest saddle, and its barrier counts from the lowest minimum found before it, inside the film. A lowest value is among the few bonds that DFT repeated, and a typical one is a mean over about three near the potential's median. Energies over the free gas include the strain of making room in a cell of fixed volume, which a surface would spare, and which can outweigh the bonds' own energies in a dense film or for a large molecule. At a metal, Y usually ends among several cations, of which M is only one and needn't be the nearest, so a film's different bonds can give much the same products. In a silicate X may have no second Si, so that the reaction there cuts no bridge between two Si. These reactions missed our thin check against measurements: the lowest energies of reaction were about 1.1 eV (530%) too low, the measured ones lay between our lowest and typical ones, and one of three orders was wrong. In small molecules all four functionals put such tops about 0.2 eV (15%) under CCSD(T)'s, so their agreement doesn't bound the error. A typical value is also unsure by about 0.2 eV (11 to 27%), from the choice of bonds. In films with a metal, a harder search moved values by up to 0.4 eV (about half their size), and a large molecule's typical ones by far more."], "members": [{"member": "H₂", "r²SCAN+rVV10": -0.44, "r²SCAN": -0.37, "rev-vdW-DF2": -0.16, "PBE0-D3(BJ)": -0.67}, {"member": "NH₃", "r²SCAN+rVV10": -1.13, "r²SCAN": -0.9, "rev-vdW-DF2": -0.77, "PBE0-D3(BJ)": -1.26}, {"member": "H₂O", "r²SCAN+rVV10": -1.63, "r²SCAN": -1.48, "rev-vdW-DF2": -1.18, "PBE0-D3(BJ)": -1.7}, {"member": "CH₃OH", "r²SCAN+rVV10": -1.79, "r²SCAN": -1.44, "rev-vdW-DF2": -1.41, "PBE0-D3(BJ)": -1.84}, {"member": "HF", "r²SCAN+rVV10": -1.91, "r²SCAN": -1.79, "rev-vdW-DF2": -1.45, "PBE0-D3(BJ)": -1.91}, {"member": "H₂S", "r²SCAN+rVV10": -0.9, "r²SCAN": -0.63, "rev-vdW-DF2": -0.61, "PBE0-D3(BJ)": -1.1}, {"member": "HCl", "r²SCAN+rVV10": -1.05, "r²SCAN": -0.79, "rev-vdW-DF2": -0.71, "PBE0-D3(BJ)": -1.18}, {"member": "HBr", "r²SCAN+rVV10": -1.04, "r²SCAN": -0.78, "rev-vdW-DF2": -0.72, "PBE0-D3(BJ)": -1.24}], "agreement": {"margin": 0.1, "all methods": {"on_each_member's_sign": {"agree": 8, "disagree": 0}, "on_each_pair's_order": {"agree": 22, "disagree": 0, "too_close_to_tell": 6}}, "r²SCAN against r²SCAN+rVV10": {"on_each_member's_sign": {"agree": 8, "disagree": 0}, "on_each_pair's_order": {"agree": 24, "disagree": 0, "too_close_to_tell": 4}, "mean_difference": 0.214, "mean_absolute_difference_as_percent_of_the_mean_size": 17.3, "mean_absolute_difference_in_changes_between_members_as_percent_of_their_mean_size": 18.5}, "rev-vdW-DF2 against r²SCAN+rVV10": {"on_each_member's_sign": {"agree": 8, "disagree": 0}, "on_each_pair's_order": {"agree": 23, "disagree": 0, "too_close_to_tell": 5}, "mean_difference": 0.36, "mean_absolute_difference_as_percent_of_the_mean_size": 29.1, "mean_absolute_difference_in_changes_between_members_as_percent_of_their_mean_size": 13.6}, "PBE0-D3(BJ) against r²SCAN+rVV10": {"on_each_member's_sign": {"agree": 8, "disagree": 0}, "on_each_pair's_order": {"agree": 23, "disagree": 0, "too_close_to_tell": 5}, "mean_difference": -0.126, "mean_absolute_difference_as_percent_of_the_mean_size": 10.2, "mean_absolute_difference_in_changes_between_members_as_percent_of_their_mean_size": 16.6}}}, {"quantity": "a typical top over the free gas, in eV", "methods_and_checks": ["Plane-wave PAW DFT in VASP 6.6.1, at Γ, in periodic amorphous cells with no surface, which a learned potential quenched or annealed and DFT relaxed. The learned potential PET-MAD searched the bonds, and r²SCAN+rVV10 repeated a few. The other methods are single points at its structures. A molecule H–Y splits across a bond M–X, to give M–Y and X–H. It reacts, with no second one to help it, and energies have no zero-point term. A top is a path's highest saddle, and its barrier counts from the lowest minimum found before it, inside the film. A lowest value is among the few bonds that DFT repeated, and a typical one is a mean over about three near the potential's median. Energies over the free gas include the strain of making room in a cell of fixed volume, which a surface would spare, and which can outweigh the bonds' own energies in a dense film or for a large molecule. At a metal, Y usually ends among several cations, of which M is only one and needn't be the nearest, so a film's different bonds can give much the same products. In a silicate X may have no second Si, so that the reaction there cuts no bridge between two Si. These reactions missed our thin check against measurements: the lowest energies of reaction were about 1.1 eV (530%) too low, the measured ones lay between our lowest and typical ones, and one of three orders was wrong. In small molecules all four functionals put such tops about 0.2 eV (15%) under CCSD(T)'s, so their agreement doesn't bound the error. A typical value is also unsure by about 0.2 eV (11 to 27%), from the choice of bonds. In films with a metal, a harder search moved values by up to 0.4 eV (about half their size), and a large molecule's typical ones by far more."], "members": [{"member": "H₂", "note": "It's over 3 bonds. M and X stay bonded at 2 of them.", "r²SCAN+rVV10": 2.48, "r²SCAN": 2.58, "rev-vdW-DF2": 2.45, "PBE0-D3(BJ)": 2.42}, {"member": "NH₃", "note": "It's over 3 bonds. M and X stay bonded at 1 of them.", "r²SCAN+rVV10": 1.52, "r²SCAN": 1.77, "rev-vdW-DF2": 1.55, "PBE0-D3(BJ)": 1.5}, {"member": "H₂O", "note": "It's over 3 bonds. M and X stay bonded at 2 of them.", "r²SCAN+rVV10": 1.48, "r²SCAN": 1.71, "rev-vdW-DF2": 1.5, "PBE0-D3(BJ)": 1.6}, {"member": "CH₃OH", "note": "It's over 3 bonds.", "r²SCAN+rVV10": 1.62, "r²SCAN": 2.03, "rev-vdW-DF2": 1.72, "PBE0-D3(BJ)": 1.68}, {"member": "HF", "note": "It's over 3 bonds. M and X stay bonded at 3 of them. A doubt at one of them: The path's own end is only 0.14 eV under its top, so the way on to the products' lowest form may pass higher.", "r²SCAN+rVV10": 0.82, "r²SCAN": 1.01, "rev-vdW-DF2": 0.87, "PBE0-D3(BJ)": 1.02}, {"member": "H₂S", "note": "It's over 3 bonds. A doubt at one of them: The path's stretches weren't all joined by saddles' own descents, so it may have a further hump.", "r²SCAN+rVV10": 2.41, "r²SCAN": 2.77, "rev-vdW-DF2": 2.37, "PBE0-D3(BJ)": 2.26}, {"member": "HCl", "note": "It's over 3 bonds. M and X stay bonded at 1 of them.", "r²SCAN+rVV10": 1.66, "r²SCAN": 1.98, "rev-vdW-DF2": 1.72, "PBE0-D3(BJ)": 1.62}, {"member": "HBr", "note": "It's over 3 bonds. M and X stay bonded at 2 of them.", "r²SCAN+rVV10": 1.87, "r²SCAN": 2.23, "rev-vdW-DF2": 1.9, "PBE0-D3(BJ)": 1.76}], "agreement": {"margin": 0.1, "all methods": {"on_each_member's_sign": {"agree": 8, "disagree": 0}, "on_each_pair's_order": {"agree": 21, "disagree": 1, "too_close_to_tell": 6}}, "r²SCAN against r²SCAN+rVV10": {"on_each_member's_sign": {"agree": 8, "disagree": 0}, "on_each_pair's_order": {"agree": 24, "disagree": 0, "too_close_to_tell": 4}, "mean_difference": 0.277, "mean_absolute_difference_as_percent_of_the_mean_size": 16.0, "mean_absolute_difference_in_changes_between_members_as_percent_of_their_mean_size": 20.0}, "rev-vdW-DF2 against r²SCAN+rVV10": {"on_each_member's_sign": {"agree": 8, "disagree": 0}, "on_each_pair's_order": {"agree": 24, "disagree": 0, "too_close_to_tell": 4}, "mean_difference": 0.0275, "mean_absolute_difference_as_percent_of_the_mean_size": 2.6, "mean_absolute_difference_in_changes_between_members_as_percent_of_their_mean_size": 8.8}, "PBE0-D3(BJ) against r²SCAN+rVV10": {"on_each_member's_sign": {"agree": 8, "disagree": 0}, "on_each_pair's_order": {"agree": 21, "disagree": 0, "too_close_to_tell": 7}, "mean_difference": 0.0, "mean_absolute_difference_as_percent_of_the_mean_size": 5.5, "mean_absolute_difference_in_changes_between_members_as_percent_of_their_mean_size": 22.9}}}, {"quantity": "a typical barrier, in eV", "methods_and_checks": ["Plane-wave PAW DFT in VASP 6.6.1, at Γ, in periodic amorphous cells with no surface, which a learned potential quenched or annealed and DFT relaxed. The learned potential PET-MAD searched the bonds, and r²SCAN+rVV10 repeated a few. The other methods are single points at its structures. A molecule H–Y splits across a bond M–X, to give M–Y and X–H. It reacts, with no second one to help it, and energies have no zero-point term. A top is a path's highest saddle, and its barrier counts from the lowest minimum found before it, inside the film. A lowest value is among the few bonds that DFT repeated, and a typical one is a mean over about three near the potential's median. Energies over the free gas include the strain of making room in a cell of fixed volume, which a surface would spare, and which can outweigh the bonds' own energies in a dense film or for a large molecule. At a metal, Y usually ends among several cations, of which M is only one and needn't be the nearest, so a film's different bonds can give much the same products. In a silicate X may have no second Si, so that the reaction there cuts no bridge between two Si. These reactions missed our thin check against measurements: the lowest energies of reaction were about 1.1 eV (530%) too low, the measured ones lay between our lowest and typical ones, and one of three orders was wrong. In small molecules all four functionals put such tops about 0.2 eV (15%) under CCSD(T)'s, so their agreement doesn't bound the error. A typical value is also unsure by about 0.2 eV (11 to 27%), from the choice of bonds. In films with a metal, a harder search moved values by up to 0.4 eV (about half their size), and a large molecule's typical ones by far more."], "members": [{"member": "H₂", "note": "It's over 3 bonds. M and X stay bonded at 2 of them.", "r²SCAN+rVV10": 2.41, "r²SCAN": 2.4, "rev-vdW-DF2": 2.33, "PBE0-D3(BJ)": 2.36}, {"member": "NH₃", "note": "It's over 3 bonds. M and X stay bonded at 1 of them.", "r²SCAN+rVV10": 2.03, "r²SCAN": 2.06, "rev-vdW-DF2": 2.02, "PBE0-D3(BJ)": 2.01}, {"member": "H₂O", "note": "It's over 3 bonds. M and X stay bonded at 2 of them.", "r²SCAN+rVV10": 1.56, "r²SCAN": 1.57, "rev-vdW-DF2": 1.47, "PBE0-D3(BJ)": 1.56}, {"member": "CH₃OH", "note": "It's over 3 bonds.", "r²SCAN+rVV10": 2.4, "r²SCAN": 2.44, "rev-vdW-DF2": 2.42, "PBE0-D3(BJ)": 2.39}, {"member": "HF", "note": "It's over 3 bonds. M and X stay bonded at 3 of them. A doubt at one of them: The path's own end is only 0.14 eV under its top, so the way on to the products' lowest form may pass higher.", "r²SCAN+rVV10": 1.27, "r²SCAN": 1.3, "rev-vdW-DF2": 1.21, "PBE0-D3(BJ)": 1.35}, {"member": "H₂S", "note": "It's over 3 bonds. A doubt at one of them: The path's stretches weren't all joined by saddles' own descents, so it may have a further hump.", "r²SCAN+rVV10": 2.88, "r²SCAN": 2.94, "rev-vdW-DF2": 2.83, "PBE0-D3(BJ)": 2.77}, {"member": "HCl", "note": "It's over 3 bonds. M and X stay bonded at 1 of them.", "r²SCAN+rVV10": 1.68, "r²SCAN": 1.71, "rev-vdW-DF2": 1.68, "PBE0-D3(BJ)": 1.63}, {"member": "HBr", "note": "It's over 3 bonds. M and X stay bonded at 2 of them.", "r²SCAN+rVV10": 2.31, "r²SCAN": 2.36, "rev-vdW-DF2": 2.31, "PBE0-D3(BJ)": 2.25}], "agreement": {"margin": 0.1, "all methods": {"on_each_member's_sign": {"agree": 8, "disagree": 0}, "on_each_pair's_order": {"agree": 24, "disagree": 0, "too_close_to_tell": 4}}, "r²SCAN against r²SCAN+rVV10": {"on_each_member's_sign": {"agree": 8, "disagree": 0}, "on_each_pair's_order": {"agree": 25, "disagree": 0, "too_close_to_tell": 3}, "mean_difference": 0.03, "mean_absolute_difference_as_percent_of_the_mean_size": 1.6, "mean_absolute_difference_in_changes_between_members_as_percent_of_their_mean_size": 4.0}, "rev-vdW-DF2 against r²SCAN+rVV10": {"on_each_member's_sign": {"agree": 8, "disagree": 0}, "on_each_pair's_order": {"agree": 25, "disagree": 0, "too_close_to_tell": 3}, "mean_difference": -0.0337, "mean_absolute_difference_as_percent_of_the_mean_size": 1.9, "mean_absolute_difference_in_changes_between_members_as_percent_of_their_mean_size": 7.7}, "PBE0-D3(BJ) against r²SCAN+rVV10": {"on_each_member's_sign": {"agree": 8, "disagree": 0}, "on_each_pair's_order": {"agree": 24, "disagree": 0, "too_close_to_tell": 4}, "mean_difference": -0.0275, "mean_absolute_difference_as_percent_of_the_mean_size": 2.3, "mean_absolute_difference_in_changes_between_members_as_percent_of_their_mean_size": 9.9}}}, {"quantity": "a typical energy of reaction, in eV", "methods_and_checks": ["Plane-wave PAW DFT in VASP 6.6.1, at Γ, in periodic amorphous cells with no surface, which a learned potential quenched or annealed and DFT relaxed. The learned potential PET-MAD searched the bonds, and r²SCAN+rVV10 repeated a few. The other methods are single points at its structures. A molecule H–Y splits across a bond M–X, to give M–Y and X–H. It reacts, with no second one to help it, and energies have no zero-point term. A top is a path's highest saddle, and its barrier counts from the lowest minimum found before it, inside the film. A lowest value is among the few bonds that DFT repeated, and a typical one is a mean over about three near the potential's median. Energies over the free gas include the strain of making room in a cell of fixed volume, which a surface would spare, and which can outweigh the bonds' own energies in a dense film or for a large molecule. At a metal, Y usually ends among several cations, of which M is only one and needn't be the nearest, so a film's different bonds can give much the same products. In a silicate X may have no second Si, so that the reaction there cuts no bridge between two Si. These reactions missed our thin check against measurements: the lowest energies of reaction were about 1.1 eV (530%) too low, the measured ones lay between our lowest and typical ones, and one of three orders was wrong. In small molecules all four functionals put such tops about 0.2 eV (15%) under CCSD(T)'s, so their agreement doesn't bound the error. A typical value is also unsure by about 0.2 eV (11 to 27%), from the choice of bonds. In films with a metal, a harder search moved values by up to 0.4 eV (about half their size), and a large molecule's typical ones by far more."], "members": [{"member": "H₂", "note": "It's over 3 bonds. M and X stay bonded at 2 of them.", "r²SCAN+rVV10": 1.59, "r²SCAN": 1.68, "rev-vdW-DF2": 1.57, "PBE0-D3(BJ)": 1.46}, {"member": "NH₃", "note": "It's over 3 bonds. M and X stay bonded at 1 of them.", "r²SCAN+rVV10": 0.9, "r²SCAN": 1.14, "rev-vdW-DF2": 1.01, "PBE0-D3(BJ)": 0.87}, {"member": "H₂O", "note": "It's over 3 bonds. M and X stay bonded at 2 of them.", "r²SCAN+rVV10": 0.4, "r²SCAN": 0.61, "rev-vdW-DF2": 0.5, "PBE0-D3(BJ)": 0.47}, {"member": "CH₃OH", "note": "It's over 3 bonds.", "r²SCAN+rVV10": 0.6, "r²SCAN": 1.0, "rev-vdW-DF2": 0.86, "PBE0-D3(BJ)": 0.59}, {"member": "HF", "note": "It's over 3 bonds. M and X stay bonded at 3 of them.", "r²SCAN+rVV10": 0.24, "r²SCAN": 0.41, "rev-vdW-DF2": 0.33, "PBE0-D3(BJ)": 0.42}, {"member": "H₂S", "note": "It's over 3 bonds.", "r²SCAN+rVV10": 1.54, "r²SCAN": 1.88, "rev-vdW-DF2": 1.65, "PBE0-D3(BJ)": 1.29}, {"member": "HCl", "note": "It's over 3 bonds. M and X stay bonded at 1 of them.", "r²SCAN+rVV10": 0.9, "r²SCAN": 1.19, "rev-vdW-DF2": 1.08, "PBE0-D3(BJ)": 0.77}, {"member": "HBr", "note": "It's over 3 bonds. M and X stay bonded at 2 of them.", "r²SCAN+rVV10": 1.32, "r²SCAN": 1.67, "rev-vdW-DF2": 1.44, "PBE0-D3(BJ)": 1.12}], "agreement": {"margin": 0.1, "all methods": {"on_each_member's_sign": {"agree": 8, "disagree": 0}, "on_each_pair's_order": {"agree": 24, "disagree": 1, "too_close_to_tell": 3}}, "r²SCAN against r²SCAN+rVV10": {"on_each_member's_sign": {"agree": 8, "disagree": 0}, "on_each_pair's_order": {"agree": 25, "disagree": 0, "too_close_to_tell": 3}, "mean_difference": 0.261, "mean_absolute_difference_as_percent_of_the_mean_size": 27.9, "mean_absolute_difference_in_changes_between_members_as_percent_of_their_mean_size": 20.3}, "rev-vdW-DF2 against r²SCAN+rVV10": {"on_each_member's_sign": {"agree": 8, "disagree": 0}, "on_each_pair's_order": {"agree": 26, "disagree": 0, "too_close_to_tell": 2}, "mean_difference": 0.119, "mean_absolute_difference_as_percent_of_the_mean_size": 13.2, "mean_absolute_difference_in_changes_between_members_as_percent_of_their_mean_size": 14.3}, "PBE0-D3(BJ) against r²SCAN+rVV10": {"on_each_member's_sign": {"agree": 8, "disagree": 0}, "on_each_pair's_order": {"agree": 25, "disagree": 0, "too_close_to_tell": 3}, "mean_difference": -0.0625, "mean_absolute_difference_as_percent_of_the_mean_size": 13.4, "mean_absolute_difference_in_changes_between_members_as_percent_of_their_mean_size": 27.8}}}]}